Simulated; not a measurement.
{"formula": "MnC10O2N8H8", "space_group": "P-1", "property": "altermagnetism and spin splitting", "method": {"name": "r²SCAN+rVV10", "program": "dft", "known_error": "Its classing of a given order agreed with a second analysis for all 137 antiferromagnets in our tests, so it is as sure as the calculated order and structure."}, "notes": ["The remaining notes are on the crystal's structure and ground state.", "Without a U, the gap in r²SCAN+rVV10 of a compound with moments on an open d shell can be several times too narrow.", "r²SCAN+rVV10 can choose the wrong magnetic order, or give one to a crystal that really has none."], "values": {"is_altermagnet": false, "largest_spin_moment_within_a_sphere_μB": 4.11}, "structure": {"cell": {"a": 6.227, "b": 7.045, "c": 7.578, "alpha": 70.08, "beta": 81.09, "gamma": 89.63}, "sites": [["Mn", "1a", 0, 0, 0], ["C", "2i", 0.136, 0.488, 0.3414], ["C", "2i", 0.1798, 0.3936, 0.522], ["C", "2i", 0.2569, 0.8792, 0.6408], ["C", "2i", 0.2786, 0.4841, 0.1678], ["C", "2i", 0.289, 0.915, 0.3266], ["O", "2i", 0.0968, 0.3122, 0.846], ["N", "2i", 0.0483, 0.4049, 0.6781], ["N", "2i", 0.1979, 0.9095, 0.7824], ["N", "2i", 0.2563, 0.977, 0.1695], ["N", "2i", 0.3382, 0.8319, 0.4947], ["H", "2i", 0.1881, 0.4283, 0.0813], ["H", "2i", 0.4136, 0.3879, 0.2064], ["H", "2i", 0.3234, 0.3082, 0.5487], ["H", "2i", 0.342, 0.6373, 0.081]], "relaxed_in": "r²SCAN+rVV10", "starting_structure": "a measured one from the Crystallography Open Database"}, "ground_state": {"method": "r²SCAN+rVV10", "program": "dft", "energy_above_hull_meV_per_atom": 371, "magnetic_order": "antiferromagnetic"}, "notes_on_the_results": {"notes": ["In the calculated order, spins are parallel out to 7.04 Å, and opposed in all of the Mn–Mn pairs at 7.58 Å and in all at 8.41 Å. The real crystal's pattern can be another.", "It isn't an altermagnet, since a translation takes one spin's atoms to the other's, which makes the two spins' bands the same at every k-point. None of the orders that were searched is one.", "The remaining notes are on the crystal's structure and ground state.", "Its volume ends 7% smaller than in the measured structure from which it began. The calculation leaves out thermal and zero-point expansion."]}}